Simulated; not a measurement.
{"formula": "Cu2GeTe3", "space_group": "Imm2", "property": "Seebeck coefficient against doping and temperature", "of": {"carriers": "electrons"}, "method": {"name": "Boltzmann equation at a constant relaxation time, on HSE06's bands with spin–orbit coupling, as our own script fitted them to its levels and r²SCAN's", "program": "The DFT code and BoltzTraP2 26.3.1", "known_error": "In our tests on five undoped semimetals at 300 K, it had the wrong sign in two, and missed the measured coefficients by 8 to 79 μV/K, while it gave another, Fe₂VAl, a false gap of about 1 eV. Our only test on a doped crystal whose bands overlap by over 0.1 eV in r²SCAN was Cu₃SbSe₄, which is really a semiconductor, and there it missed measured coefficients by up to 370 μV/K."}, "notes": ["BoltzTraP2 interpolated the bands from 721 k-points that symmetry leaves distinct, and misses further points near the edges by about 5 meV.", "Each mass is that of one parabolic band with as many electrons and the same conductivity or Seebeck coefficient. Those are of the electrons alone, and count the undoped crystal's own among them.", "The values without an axis are for grains of all orientations side by side.", "While one sign of carrier conducts, the coefficient depends on how the relaxation time changes with energy, and not on its length. The second set of values has scattering in proportion to the density of states, which in doped crystals missed measurements by more, nearly always falling short, and sometimes had the wrong sign. Among undoped semimetals it had the measured sign in CoSi, NbP, NbAs and TaAs, but on r²SCAN's bands not in Fe₂VAl.", "Doping only moves the Fermi level in the static crystal's bands, which is crude at 10²¹ per cm³. Phonon drag and polarons are left out, and whether the crystal can be so doped or so heated isn't calculated.", "The remaining notes are on the crystal's structure and ground state.", "r²SCAN+rVV10 puts Cu's and Ag's filled d levels too high, so such a compound's gap is typically 0.6 to 1.1 eV too narrow, and can close."], "caution": "Some of these results are doubtful; see the notes after them.", "structure": {"cell": {"a": 4.27, "b": 12.586, "c": 5.89}, "sites": [["Cu", "4d", 0, 0.3325, 0], ["Ge", "2a", 0, 0, 0.0246], ["Te", "2b", 0, 0.5, 0.2435], ["Te", "4d", 0, 0.173, 0.2672]], "relaxed_in": "r²SCAN+rVV10", "starting_structure": "a calculated one from the Materials Project"}, "values": {"seebeck_coefficient_microvolt_per_K": null}, "ground_state": {"method": "r²SCAN+rVV10", "program": "dft", "energy_above_hull_meV_per_atom": 15, "magnetic_order": "none"}, "notes_on_the_results": {"notes": ["The fit to HSE06's levels misses by more than our check allows. So the figures are only a guide, and aren't counted as this crystal's values.", "The bands are r²SCAN's, corrected by a fit to HSE06's own levels at 65 k-points. Near the edges the fit misses a point that is left out of it by about 32 meV, on average.", "The bands have an overlap of 0.41 eV, against an overlap of 0.52 eV in r²SCAN with spin–orbit coupling. A narrow gap or an overlap can change much with the method, and these results with it. HSE06 was made self-consistent on a thin k-mesh, which can widen a narrow gap by about 0.05 eV.", "Within 0.3 eV of their bottom, the conduction bands have minima at a point near k = (0, 0.99, 0.32) (2 valleys). Here k is in the reciprocal axes of the conventional cell. Near the valence band's top the fit misses one of HSE06's own levels by 49 meV. Near the conduction band's bottom the fit misses one of HSE06's own levels by 36 meV, so a valley there may be only the fit's, and the electrons' masses and coefficients may be well off. Valleys with a barrier of under 15 meV between them count as one.", "If the real crystal has a gap, even HSE06 may leave it too narrow or closed, since the structure was relaxed without one, which can move the bonds that set it.", "The undoped crystal's own electrons and holes change the coefficient by 10 μV/K or more up to 10²⁰ per cm³ at 300 K, up to 10²⁰ at 600 K and up to 10²⁰ at 900 K, and the second set's often at heavier doping and lower temperature too. Those values hang on the overlap, and on giving electrons and holes the same relaxation time.", "The undoped values hang on the overlap, and the coefficient above all on the assumption that electrons and holes have the same relaxation time.", "The highest power factor is sought among the dopings of 10¹⁷ to 10²¹ per cm³ that give the coefficient the carriers' own sign, and leave the Fermi level within 0.5 eV of the overlap. At 300, 600 and 900 K its coefficient is under 100 μV/K in size, so the carriers' own conduction of heat would leave a poor thermoelectric."]}, "run_times": {"this_property": ["r²SCAN single point, 2 runs (6 atoms): 5 s (64 k-points) and 21 s (560 k-points) on 4 vCPUs (Intel Xeon).", "r²SCAN single point with band energies, 2 runs (6 atoms, 320 k-points): 12 s (bands at 233 k-points) and 36 s (bands at 713 k-points) on 16 vCPUs (Intel Xeon).", "r²SCAN single point with band energies, 2 runs (6 atoms, 320 k-points): 24 s (bands at 22 k-points) and 30 s (bands at 19 k-points) on 4 vCPUs (Intel Xeon).", "r²SCAN+SOC single point with band energies, 12 runs (6 atoms, 320 k-points): from 33 s (bands at 12 k-points) to 2.1 min (bands at 77 k-points) on 16 vCPUs, summing to 15 min.", "Gaussian-process model of a hybrid's correction to the bands, 5 runs: 3 to 4 s each on 4 vCPUs (Intel Xeon), summing to 17 s.", "HSE06+SOC single point with band energies, 4 runs (6 atoms, 32 k-points, light settings): from 5.3 min (bands at 18 k-points) to 8.3 min (bands at 12 k-points) on 16 vCPUs (AMD EPYC), summing to 29 min.", "BoltzTraP2, band interpolation and Boltzmann transport (6 atoms, 8 bands, 721 irreducible k-points): 23 s on 4 vCPUs (Intel Xeon).", "BoltzTraP2, band interpolation and search for valleys (6 atoms, 8 bands, 721 irreducible k-points): 20 s on 4 vCPUs (Intel Xeon).", "Together these used 12 vCPU-hours."]}}